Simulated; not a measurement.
{"formula": "CaCuO2", "space_group": "C2/m", "property": "effective masses", "method": {"name": "r²SCAN without spin–orbit coupling or phonons, as the bare bands' conductivity masses, averaged over each edge's carriers at 300 K", "program": "The DFT code and BoltzTraP2 26.3.1"}, "notes": ["A carrier's mass is the harmonic mean over directions.", "The distance to the next band is the least at one k-point, among the states within 0.1 eV of the edge.", "The moments are held in their order, which a real crystal may have lost at 300 K. Another order, even of nearly the same energy, can halve or double a heavy mass.", "Values are capped at 50 mₑ. A heavier mass is only rough, and the interpolation's noise can make it far too light.", "The remaining notes are on the crystal's structure and ground state.", "r²SCAN can choose the wrong magnetic order, or give one to a crystal that really has none."], "caution": "Some of these results are doubtful; see the notes after them.", "values": {"electron_mass_mₑ": 9.6, "electron_masses_by_direction_mₑ": {"along b": 4.1, "at 12° from the normal to the ab plane": 16, "at 12° from a": "over 50"}, "electron_density_of_states_mass_mₑ": 18, "effective_density_of_conduction_states_at_300_K_per_cm3": 2e+21, "distance_to_the_next_conduction_band_of_its_spin_eV": 2.84, "hole_mass_mₑ": 3.0, "hole_masses_by_direction_mₑ": {"along b": 1.1, "at 5° from c": 19, "at 5° from the normal to the bc plane": "over 50"}, "hole_density_of_states_mass_mₑ": 9.3, "effective_density_of_valence_states_at_300_K_per_cm3": 7.2e+20, "distance_to_the_next_valence_band_of_its_spin_eV": 0.54}, "structure": {"cell": {"a": 6.349, "b": 2.988, "c": 6.008, "beta": 121.2}, "sites": [["Ca", "2a", 0, 0, 0], ["Cu", "2c", 0, 0, 0.5], ["O", "4i", 0.4381, 0, 0.2553]], "relaxed_in": "r²SCAN", "starting_structure": "a calculated one from the Alexandria database"}, "ground_state": {"method": "r²SCAN", "program": "dft", "energy_above_hull_meV_per_atom": 69, "magnetic_order": "antiferromagnetic"}, "notes_on_the_results": {"notes": ["Electrons: 4.09 mₑ along b, 15.6 at 12° from the normal to the ab plane and 260 at 12° from a, with a harmonic mean of 9.61. Their density-of-states mass, with all bands and valleys, is 18.4 mₑ. At the edge's own wavevector, the next band of its spin lies 3.68 eV higher. Among the states within 0.1 eV of the edge, that vertical distance falls to about 2.84 eV.", "Holes: 1.06 mₑ along b, 19.1 at 5° from c and 380 at 5° from the normal to the bc plane, with a harmonic mean of 3.00. Their density-of-states mass, with all bands and valleys, is 9.35 mₑ. At the edge's own wavevector, the next band of its spin lies 0.74 eV lower. Among the states within 0.1 eV of the edge, that vertical distance falls to about 0.54 eV.", "The gap of these bands, 1.40 eV, is well under HSE06's, 3.57, but HSE06 can overstate the gaps of such compounds, so either may be the nearer.", "The magnetic cell is twice as large as the crystal's primitive cell. That folds the bands, so the next band can be the same one, brought from another wavevector.", "The remaining notes are on the crystal's structure and ground state.", "Another structure of this formula, one from the Materials Project in space group P4/mmm, lies 61 meV per atom below the crystal.", "Without a U, the gap in r²SCAN of a compound with moments on an open d shell can be several times too narrow."], "on_the_method": {"known_error": "We have no test on magnets or on bands as narrow as its electrons', whose masses depend strongly on the functional, and whose real carriers often hop as small polarons."}}, "run_times": {"this_property": ["r²SCAN single point with band energies, 6 runs (8 atoms, 405 k-points, spin-polarised): from 8 s (bands at 1 k-point) to 16 s (bands at 320 k-points) on 16 vCPUs (AMD EPYC), summing to 75 s.", "BoltzTraP2, band interpolation and Boltzmann transport (8 atoms, 4 bands, 665 irreducible k-points): 11 s on 4 vCPUs (AMD EPYC).", "Together these used 21 vCPU-minutes."]}}